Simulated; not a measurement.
{"formula": "RbCeCoF6", "space_group": "Imma", "property": "refractive index and optical absorption", "method": {"name": "r²SCAN+U by independent particles, moved to HSE06's gap, without excitons, local fields, phonons or spin–orbit coupling", "program": "dft", "known_error": "We have no test on magnets, and in our tests on 54 other crystals with direct gaps over 1.2 eV, it missed the refractive index measured below the gap by 3% on average."}, "notes": ["Spin–orbit coupling, which is left out, splits a partly filled f shell, and may change the gap and this spectrum markedly.", "The onsets share the error of HSE06's gap. In our tests on 44 magnetic insulators of 3d metals, HSE06 missed the measured gap, mostly an edge of absorption, by 0.7 eV on average, and was usually too wide.", "Coordinates of k are in the reciprocal axes of the conventional cell.", "The remaining notes are on the crystal's structure and ground state.", "In our tests on five chlorides and bromides, the gap in r²SCAN with a U was up to 1.5 eV too narrow. We have tested no fluoride, whose gap may be several eV too narrow.", "r²SCAN+U can choose the wrong magnetic order, or give one to a crystal that really has none."], "caution": "Some of these results are doubtful; see the notes after them.", "values": {"refractive_index_at_long_wavelengths": 1.48, "electronic_permittivity": 2.18, "refractive_index_at_589_nm": 1.48, "refractive_index_at_589_nm_by_polarisation": {"along a": 1.49, "along b": 1.49, "along c": 1.48}, "birefringence_at_long_wavelengths": 0.01, "birefringence_at_589_nm": 0.01, "abbe_number": 86, "onset_of_direct_absorption_at_1_per_μm_eV": 4.71, "onset_above_band_gap_eV": 0.32, "onset_of_direct_absorption_at_10_per_μm_eV": 8.68, "direct_absorption_at_589_nm_per_μm": 0, "efficiency_of_an_ideal_solar_cell_0.5_μm_thick_by_direct_absorption_percent": 0.0}, "structure": {"cell": {"a": 7.341, "b": 7.896, "c": 10.307}, "sites": [["Rb", "4e", 0, 0.25, 0.583], ["Ce", "4a", 0, 0, 0], ["Co", "4c", 0.25, 0.25, 0.25], ["F", "4e", 0, 0.25, 0.1577], ["F", "4e", 0, 0.25, 0.8778], ["F", "16j", 0.2251, 0.0645, 0.3839]], "relaxed_in": "r²SCAN+U (U = 1 eV on Ce and 2.3 eV on Co)", "starting_structure": "a calculated one from the Alexandria database"}, "ground_state": {"method": "r²SCAN+U", "program": "dft", "energy_above_hull_meV_per_atom": 85, "magnetic_order": "antiferromagnetic", "kind_of_order_is_decided_in_this_method": false}, "notes_on_the_results": {"notes": ["Every transition is moved up by 2.23 eV, which makes the least direct gap 4.39 eV, as in HSE06. That is also its band gap.", "The transition across r²SCAN+U's least direct gap, at the zone-boundary point k = (0.5, 0.5, 0), is forbidden or nearly so: its Kane energy 2|p|²/m is under 0.01 eV. No transition at that point up to 3.0 eV higher has a mean Kane energy of 1 eV.", "Direct absorption that is under 1 per μm, but can still matter in a thick piece, begins at the least direct gap of 4.39 eV.", "Some polarisation reaches 1 per μm at 4.70 eV, and each has done so by 6.41 eV. But they don't all reach it at once until 6.78 eV. By axis, it is first reached at 4.71 eV along a, 4.72 eV along b and 4.71 eV along c.", "Up to 11 eV, the mean ε₂, smoothed by 0.1 eV, has a peak of 0.18 at 6.5 eV.", "The shift exceeds the gap that it corrects, so the strength of the absorption near the edge is uncertain. Where that absorption is strong, the index is uncertain too, even at long wavelengths. In a magnet one shift for all transitions is crude, and those within an ion's own shell, which colour many such crystals, are missing. r²SCAN+U misplaces the f levels of Ce, so the transitions from or to them are unreliable.", "The remaining notes are on the crystal's structure and ground state.", "The magnetic order is undecided, since the lowest states are too close to rank with confidence."]}, "run_times": {"this_property": ["HSE06 single point with band energies, with its SCF unconverged, 2 runs (18 atoms, 3×3×3 k-mesh, bands at 7 k-points, spin-polarised): 1.8 to 3.4 min each on 16 vCPUs (Intel Xeon).", "PBEsol+U single point, 2 runs (18 atoms, 2×2×2 k-mesh, spin-polarised): 33 s to 4.5 min each on 4 vCPUs (Intel Xeon).", "PBEsol+U search for the lowest filling of the orbitals (18 atoms, 2×2×2 k-mesh, spin-polarised, light settings): 5.1 min on 4 vCPUs (Intel Xeon).", "HSE06 single point with band energies (18 atoms, 3×3×3 k-mesh, bands at 10 k-points, spin-polarised): 11 min on 16 vCPUs (Intel Xeon).", "r²SCAN+U single point with independent-particle optics, 2 runs (18 atoms, 5×5×5 k-mesh, spin-polarised): 4.1 min (1 k-point for the optics, 62 empty bands) and 27 min (95 empty bands, k·p interpolation between the k-points) on 16 vCPUs (Intel Xeon).", "Together these used 13 vCPU-hours."]}}